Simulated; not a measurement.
{"formula": "Ba2ZnAmO6", "space_group": "Fm-3m", "property": "magnetic ground state among collinear orders", "method": {"name": "r²SCAN", "program": "dft", "known_error": "On compounds of Ce, Yb and the actinides in our tests, it told rightly whether a magnet has a net moment or is an antiferromagnet in 29 of 41, and gave moments to 30 of 43 that have no magnetic order."}, "notes": ["The moments are spins alone, and a site's is that within a sphere whose radius is about 0.4 of its atom's shortest bond.", "The values with spin–orbit coupling rest on a further run, with no atom moved and the spins started along c. All the others leave it out.", "Nearly all the compounds of Am from which the hull is built are copies of like elements' compounds, so a missing competing phase is likelier than usual.", "A partly filled 5f shell has several states in r²SCAN, and a calculation can end in one that is up to 0.1 eV per atom above the lowest, with another gap and another ranking of the magnetic orders. In our tests against measurement, r²SCAN bound trivalent americium too weakly, by about 0.8 eV for each Am atom, and tetravalent by 0.4. So it can make americium divalent where it really isn't.", "The moments on americium are the spins alone, without the orbital moment, which opposes the spin and is usually as large or larger. The real moments on americium, and their order, may be quite different, or they may vanish.", "r²SCAN puts the filled 5f levels of americium too high and the empty ones too low, so the real gap may be much wider than r²SCAN's, as it was by 1.5 to 2 eV in our tests of three dioxides."], "caution": "Some of these results are doubtful; see the notes after them.", "structure": {"cell": {"a": 8.342}, "sites": [["Ba", "8c", 0.25, 0.25, 0.25], ["Zn", "4a", 0, 0, 0], ["Am", "4b", 0.5, 0.5, 0.5], ["O", "24e", 0.2523, 0, 0]], "relaxed_in": "r²SCAN", "starting_structure": "a guess, made by putting other elements into another crystal's structure, with its cell estimated from like compounds, by learned potentials and a fit to DFT's volumes"}, "values": {"magnetic_order": "antiferromagnetic", "kind_of_order_is_decided_in_this_method": true, "net_moment_μB_per_formula_unit": 0.0, "site_moments_μB": {"Am": [3.24, -3.24], "O": [0.14, -0.14, 0.0]}, "with_spin_orbit": {"sizes_of_spin_moments_μB": {"Am": 3.03}}, "without_it_on_the_same_k_points": {"sizes_of_spin_moments_μB": {"Am": 3.24}}, "list_of_orders_from_another_structure_or_filling": [{"order": "the ground state's order (spins opposed in all of the Am–Am pairs at 5.89 Å and none at 5.91 Å)", "energy_meV_per_magnetic_atom": -12.3}, {"order": "spins opposed in half of the Am–Am pairs at 5.89 Å and all at 5.91 Å", "energy_meV_per_magnetic_atom": -6.7}, {"order": "parallel spins", "energy_meV_per_magnetic_atom": 0}]}, "ground_state": {"method": "r²SCAN", "program": "dft", "energy_above_hull_meV_per_atom": 0}, "notes_on_the_results": {"notes": ["By their coarse meshes of k-points, the list's energies can be several meV off.", "The runs in the list of orders had another structure, spin state or filling of the orbitals than the ground state, so their energies don't measure the coupling of its spins.", "Spins are opposed in 2/3 of the Am–Am pairs at 5.90 Å and in none at 8.34 Å. The spins form alternating (100) layers, 4.2 Å apart.", "This is the lowest state found from ten collinear starts. The list's distances and energies, per Am, are from rougher runs with fewer k-points, on one structure close to the final one. With the two compared states relaxed and with the full k-points, this state lies 12.8 meV per Am below parallel spins.", "Parallel spins gain 149 meV per Am on leaving the crystal's symmetry, under which the electrons share a degenerate level's orbitals equally. That comes from filling some of those orbitals rather than others, together with the distortion, and mostly from the filling if the atoms hardly move. The comparison of the orders allows for it.", "Spin–orbit coupling, which the search of orders leaves out, splits an f shell's levels by itself, so the real crystal may gain nothing by distorting.", "A distortion to a lower symmetry strains the crystal by up to 0.4% and shifts atoms by up to 0.08 Å, which is averaged out in the structure that is given. Before that averaging, Am has 6 O (4 at 2.03 and 2 at 2.14 Å)."]}}